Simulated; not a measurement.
{"formula": "CsKNpO4", "space_group": "I4mm", "property": "magnetic ground state among collinear orders", "method": {"name": "r²SCAN", "program": "dft", "known_error": "On compounds of Ce, Yb and the actinides in our tests, it told rightly whether a magnet has a net moment or is an antiferromagnet in 29 of 41, and gave moments to 30 of 43 that have no magnetic order."}, "notes": ["The moments are spins alone, and a site's is that within a sphere whose radius is about 0.4 of its atom's shortest bond.", "A label such as O1 counts that element's sites, in the structure's order.", "The values with spin–orbit coupling rest on a further run, with no atom moved and the spins started along c. All the others leave it out. A small change in an actinide's spin doesn't show that the coupling matters little.", "A partly filled 5f shell has several states in r²SCAN, and a calculation can end in one that is up to 0.1 eV per atom above the lowest, with another gap and another ranking of the magnetic orders.", "The moments on neptunium are the spins alone, without the orbital moment, which opposes the spin and is usually as large or larger. The real moments on neptunium, and their order, may be quite different, or they may vanish.", "r²SCAN puts the filled 5f levels of neptunium too high and the empty ones too low, so the real gap may be much wider than r²SCAN's, as it was by 1.5 to 2 eV in our tests of three dioxides.", "With spin–orbit coupling a gap in r²SCAN is usually too narrow, so it needn't be nearer the real one than the gap without."], "caution": "Some of these results are doubtful; see the notes after them.", "structure": {"cell": {"a": 4.34, "c": 14.511}, "sites": [["Cs", "2a", 0, 0, 0], ["K", "2a", 0, 0, 0.2939], ["Np", "2a", 0, 0, 0.6626], ["O", "2a", 0, 0, 0.5318], ["O", "2a", 0, 0, 0.7936], ["O", "4b", 0, 0.5, 0.1645]], "relaxed_in": "r²SCAN", "starting_structure": "a calculated one from the Alexandria database"}, "values": {"magnetic_order": "antiferromagnetic", "kind_of_order_is_decided_in_this_method": true, "net_moment_μB_per_formula_unit": 0.0, "site_moments_μB": {"Np": [0.93, -0.93], "O1": [0.04, -0.04], "O2": [0.04, -0.04]}, "with_spin_orbit": {"sizes_of_spin_moments_μB": {"Np": 0.88}}, "without_it_on_the_same_k_points": {"sizes_of_spin_moments_μB": {"Np": 0.93}}, "list_of_orders": [{"order": "the ground state's order (spins opposed in all of the Np–Np pairs at 4.34 Å and half at 7.88 Å)", "energy_meV_per_magnetic_atom": -12.8}, {"order": "spins opposed in half of the Np–Np pairs at 4.34 Å and half at 7.88 Å", "energy_meV_per_magnetic_atom": -6.3}, {"order": "spins opposed in none of the Np–Np pairs at 4.34 Å and all at 7.88 Å", "energy_meV_per_magnetic_atom": -0.1}, {"order": "parallel spins", "energy_meV_per_magnetic_atom": 0}]}, "ground_state": {"method": "r²SCAN", "program": "dft", "energy_above_hull_meV_per_atom": 15}, "notes_on_the_results": {"notes": ["By their coarse meshes of k-points, the list's energies can be several meV off.", "Spins are opposed in all of the Np–Np pairs at 4.34 Å and in none at 6.14 Å. The spins form alternating (110) layers, 3.1 Å apart. The pairs that O bridges at over 140° are Np–O–Np at 4.34 Å (179°), all opposed.", "This is the lowest state found from five collinear starts. The list's distances and energies, per Np, are from rougher runs with fewer k-points, on the structure relaxed from parallel spins. With the full k-points, and relaxed only where that promised a gain, this state lies 12.8 meV per Np below parallel spins. Relaxing this order promised next to no gain, so its structure is the one to which the parallel start relaxed. The list leaves out the state without moments, which lies at +645."]}}